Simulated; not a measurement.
{"formula": "Cu3SbSe3", "space_group": "Pnma", "property": "point defect", "of": {"defect": "Mg on Cu's site", "site": ["Cu", "8d", 0.1034, 0.0508, 0.2269]}, "method": {"name": "HSE06 supercell at one k-point, with the atoms held where r²SCAN left them after a search in PBEsol, and corrected for its size", "program": "VASP 6.6.1, with our DFT code for the band gap and the permittivities, and pydefect 0.10.1 for the correction"}, "notes": ["Charges from +1 to −1 were calculated, in a supercell of 56 atoms whose images lie 10.5 Å apart. There, at one mean-value k-point, away from Γ, VASP relaxed twelve defect structures with PBEsol, and then, with r²SCAN, the best at each charge that the defect held. A relaxation stops, often at its first step in the second functional, once it is predicted to gain under 4 meV more in the first or 8 meV in the second, and that gain is counted. One that runs out of steps may have up to 50 meV left. The size correction (after Kumagai and Oba) uses a static permittivity of 12.2 to 18.9 by axis. Of two sites it is on the one that is lowest at a charge of +1, by 0.05 eV in PBEsol. Its other charges were started only there, and on another site its levels may differ.", "This Mg has its usual valence at a charge of +1, so at −1 the last electrons may be trapped on the host's atoms beside it, or lie in its own 3s shell. Only the nearest neighbours are listed, so longer bonds may be left out.", "The remaining notes are on the crystal's structure and ground state.", "r²SCAN puts Cu's and Ag's filled d levels too high, so such a compound's gap is typically 0.6 to 1.1 eV too narrow, and can close."], "caution": "Some of these results are doubtful; see the notes after them.", "structure": {"cell": {"a": 8.017, "b": 10.604, "c": 6.829}, "sites": [["Cu", "4c", 0.209, 0.25, 0.0532], ["Cu", "8d", 0.1034, 0.0508, 0.2269], ["Sb", "4c", 0.2472, 0.25, 0.6165], ["Se", "4c", 0.0089, 0.25, 0.3555], ["Se", "8d", 0.1576, 0.0598, 0.8449]], "relaxed_in": "r²SCAN", "starting_structure": "a measured one from the Crystallography Open Database"}, "values": {"host_band_gap_eV": 1.32, "stable_charges": null, "transition_levels": [{"charges": "+1/-1", "above_valence_band_eV": null, "below_conduction_band_eV": null}]}, "ground_state": {"method": "r²SCAN", "program": "our DFT code", "energy_above_hull_meV_per_atom": 31, "magnetic_order": "none"}, "notes_on_the_results": {"notes": ["VASP then ran HSE06 on two of the defect's structures and on the perfect cell, with the atoms held. Those are the states that were stable in r²SCAN or might become so, and the hybrid hasn't tested any other charge. The valence-band top is the perfect cell's highest level, moved by r²SCAN's step from its k-point to the true top, and the gap of 1.3 eV is HSE06's by our DFT code. These values leave out spin–orbit coupling, which narrows the ground state's gap by 0.03 eV.", "A carrier is widely spread in the hybrid. In so small a cell its exchange with itself and the size correction then make its level too deep, so that isn't settled.", "As the Fermi level rises through the gap, the defect's charge seems to go from +1 to −1. (+1/−1) isn't settled, and came out 1.18 eV above the valence-band top and 0.14 eV below the conduction-band bottom. It takes more than one electron at once (negative U), and there the charge 0 lies 0.11 eV higher by a hydrogen-like estimate.", "Counting from the valence-band top, the study from r²SCAN's energies, in the same gap, has (+1/−1) at 1.15 eV.", "At a charge of +1, it has 4 Se at 2.51 to 2.66 Å and 1 Cu at 2.83 Å, where Cu had 4 Se at 2.39 to 2.65 Å and 1 Cu at 2.57 Å. At a charge of −1, it has 4 Se at 2.53 to 2.59 Å and 1 Cu at 2.89 Å, where Cu had 4 Se at 2.39 to 2.65 Å and 1 Cu at 2.57 Å.", "At a charge of −1 a carrier has a wide orbital, which in so small a cell gains up to 0.11 eV too much by exchange with itself, so it may be bound that much less.", "At a charge of −1 the extra electrons spread widely from each of the search's usual starting structures that settled in PBEsol, whose conduction band lies too low. So four distorted starting structures were relaxed again at a k-point where that band lies 0.22 eV higher. None gave a settled structure with those electrons localised in the gap. A DX centre isn't ruled out."], "on_the_method": {"known_error": "Twenty donors' levels were 0.13 eV from measured ones on average, but the eight deeper than 0.1 eV were 0.3 off and the worst 1.2."}}, "run_times": {"this_property": ["Our DFT code, HSE06 single point with band energies (28 atoms, 36 k-points, bands at 4 k-points): 9.9 min on 32 vCPUs (AMD EPYC).", "Our DFT code, r²SCAN single point with band energies (28 atoms, 54 k-points, bands at 4 k-points): 16 s on 16 vCPUs (AMD EPYC).", "Our DFT code, r²SCAN DFPT Γ-point phonons, permittivity and Born charges with their ground state (28 atoms, 54 k-points, further k-points of its own for the field's response): 7.7 min on 16 vCPUs (AMD EPYC).", "pydefect, finite-size charge corrections, 13 runs: 2 to 4 s each on 4 vCPUs (Intel Xeon), summing to 35 s.", "Its runs, timed or not, include those on the perfect crystal, and the semilocal search for the defect's structures."]}}